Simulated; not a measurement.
{"material": "V₃Si on AlGaN₂(10-10)", "family": "contacts to nitride semiconductors", "design": {"semiconductor": "AlGaN2", "face": "(10-10)", "contact": "V3Si"}, "name": "V₃Si on AlGaN₂(10-10)", "semiconductor": "AlGaN2", "semiconductor_face": "(10-10)", "contact": "V3Si", "contact_structure": "A15", "contact_space_group": "Pm-3n", "spin": "none, so any magnetic order is left out", "terminating_element": null, "segregated_element": null, "method": "Periodic cells of alternating semiconductor and contact, each with two interfaces and its own orientation of the contact, which takes the strain. The learned potential PET-MAD chose each cell's endings and arrangement. Our DFT code then relaxed all but the semiconductor's middle in r²SCAN (PAW, 480 eV). A barrier joins r²SCAN's Fermi level to the bulk's HSE06 band edges through the electrostatic potential in that middle, with spin–orbit coupling in the valence edge. It is the named face's, and the interface energy is the mean of that face's and the opposite one's. The interface energy is against the bulk semiconductor and the strained contact, whose strain energy is the learned potential's, at the chemical potentials given, which are in the middle of any range that is left free, and against the pure element for any added atoms. That with no reservoir has each cell at the potentials that favour it least, of those that the two crystals allow with the difference between the two mixed elements held as given. A relaxation has settled once its forces are under 0.12 eV/Å and the next step promises under 0.03 eV, or once they are under 0.35 eV/Å and two steps have gained under 0.03 eV.", "check_against_measurements": {"summary": "This method failed its comparison with measurements on such contacts. Against published electron barriers of 13 contacts on GaN and AlN, it was 1.16 eV off (root mean square), though studies of n-type and p-type layers differ by more than that among themselves. Within one study, the difference between two contacts was 1.00 eV off, which is worse than the 0.42 eV of predicting none. AlGaN₂, BN, most compounds and interface energies are unchecked. That comparison came before the search was made to favour stoichiometric faces, and a rerun of most of its cases was still worse than predicting none. The calculated gaps of GaN and AlN are 3.15 and 5.61 eV, against a measured 3.43 (Liu et al., MRS Proceedings) and 6.02 (Physical Review B 82, 075208, 2010). So these values are this method's, and aren't known to be a real contact's.", "properties": {}}, "notes": ["with one cell, the barrier is that of the arrangement found, and another search could give a different one", "this face is nonpolar, but the ordered crystal's two sides differ, so the barrier is one side's, and is rough, as the potential's slope in the semiconductor's middle is followed in a straight line to the face", "every interface is clean and at 0 K; the search lets the outer 3 to 4 Å of each crystal mix, which for a reactive metal can take up most or all of the contact, as that may be only 11 Å thick", "the search is short and can miss the lowest arrangement, and the barriers have no image lowering or band bending", "the k-mesh is shifted to leave out the zone's centre, so states at a band's very edge aren't sampled; a negative barrier means that the Fermi level lies in the band, and its size is rough", "VASP supplied the band edges' small steps from the k-mesh to the true extrema, and the spin–orbit shift", "the two mixed elements' chemical potentials differ as the energies of formation of AlN and GaN do, or as nearly as the contact allows", "in choosing the cells, any more or less N than a stoichiometric face has was priced at whichever end of the semiconductor's range of chemical potentials favours it least", "AlGaN₂ is an ordered crystal, which stands for the alloy with equal parts"], "electron_barrier_eV": 1.63, "hole_barrier_eV": 2.56, "hse06_band_gap_eV": 4.18, "interface_energy_J_per_m2": 1.98, "interface_energy_with_no_reservoir_J_per_m2": 2.15, "values_are": "means over the cells", "cells_without_a_result": 0, "barrier_standard_error_eV": 0.27, "barrier_standard_error_is": "from the 0.27 eV by which such a contact's cells usually scatter", "chemical_potentials_against_the_elements_eV": {"Al": -2.6, "Ga": -0.65, "N": -0.65, "V": -0.34, "Si": -1.01}, "cells": [{"contact_face": "(100)", "contact_strains_percent": [2.7, -4.9], "area_angstrom2": 64.1, "formula": "Al36Ga40N77Si18V52", "electron_barrier_eV": 1.63, "hole_barrier_eV": 2.56, "interface_energy_J_per_m2": 1.98, "rough_electron_barrier_at_the_opposite_face_eV": 1.27, "k_mesh": [4, 4, 1], "largest_force_eV_per_angstrom": 0.038, "relaxation_settled": true, "thickest_mixed_layer_angstrom": 0.7, "contact_atoms": 70, "contact_atoms_over_3.6_angstrom_from_the_semiconductors": 43, "structure_from_the_learned_potential": {"lattice_angstrom": [[-6.291, 0.0, 0.0], [-3.145, -10.195, 0.0], [2.01, 0.336, 40.474]], "species": ["V", "V", "V", "Si", "Si", "V", "Si", "V", "V", "V", "V", "V", "V", "V", "Ga", "N", "Ga", "N", "Ga", "N", "Ga", "N", "N", "N", "Al", "Al", "Al", "N", "Al", "N", "Ga", "Ga", "N", "N", "N", "N", "Ga", "Ga", "N", "N", "Al", "Al", "Al", "Al", "N", "N", "N", "N", "N", "N", "Ga", "Ga", "Ga", "Ga", "Al", "N", "Al", "N", "Al", "N", "Al", "N", "Ga", "N", "Ga", "N", "Ga", "N", "Ga", "N", "Al", "N", "Al", "N", "Al", "N", "Al", "N", "Ga", "N", "Ga", "N", "Ga", "N", "Ga", "N", "Al", "N", "Al", "N", "Al", "N", "Al", "N", "Ga", "N", "Ga", "N", "Ga", "N", "Ga", "N", "Al", "N", "Al", "N", "Al", "N", "Al", "N", "Ga", "N", "Ga", "N", "Ga", "N", "Ga", "N", "Al", "N", "Al", "N", "Al", "N", "Al", "N", "Ga", "N", "Ga", "N", "Ga", "N", "Ga", "N", "Al", "Al", "Al", "Al", "N", "N", "N", "N", "N", "Ga", "N", "Ga", "Ga", "N", "N", "Ga", "Al", "Al", "N", "N", "N", "Al", "Al", "N", "N", "N", "Ga", "N", "Ga", "Ga", "N", "Ga", "Si", "Si", "V", "V", "V", "V", "Si", "V", "N", "V", "V", "V", "Si", "V", "V", "V", "Si", "V", "V", "Si", "V", "V", "V", "V", "V", "V", "V", "V", "V", "V", "Si", "Si", "Si", "V", "V", "V", "V", "V", "V", "V", "V", "V", "Si", "Si", "Si", "V", "V", "V", "V", "V", "V", "V", "V", "V", "Si", "Si", "Si"], "cartesian_positions_angstrom": [[-2.058, -4.447, -16.425], [-5.225, -1.033, -16.426], [-5.207, -7.841, -16.202], [-6.844, -9.494, -15.663], [-6.725, -2.786, -15.574], [-2.748, -1.768, -15.504], [-3.652, -6.063, -15.422], [-7.667, -6.993, -15.369], [-5.99, -5.296, -15.236], [-2.971, -8.858, -15.233], [-4.334, -3.57, -14.935], [-4.947, -10.071, -14.119], [-1.84, -4.506, -13.995], [-4.744, -0.541, -13.943], [-6.298, -7.677, -13.347], [-3.183, -9.862, -13.326], [-2.704, -7.25, -13.271], [-6.42, -4.548, -13.192], [-6.12, -2.616, -13.111], [-3.348, -4.257, -13.051], [-3.002, -2.286, -13.054], [-6.325, -9.663, -12.979], [-6.258, -7.028, -11.476], [-3.123, -6.942, -11.455], [-6.304, -5.139, -11.392], [-6.309, -0.008, -11.375], [-3.202, -5.035, -11.328], [-6.302, -1.909, -11.332], [-3.147, 0.017, -11.193], [-3.141, -1.862, -11.211], [-4.695, -7.648, -10.51], [-7.842, -7.644, -10.483], [-1.583, -4.54, -10.459], [-7.909, -9.602, -10.431], [-4.77, -4.535, -10.434], [-4.681, -9.601, -10.426], [-4.738, -2.577, -10.384], [-1.558, -2.588, -10.377], [-4.71, -6.996, -8.687], [-7.857, -6.992, -8.675], [-7.867, -5.102, -8.622], [-4.733, -5.106, -8.612], [-4.737, 0.008, -8.595], [-1.555, 0.008, -8.594], [-4.728, -1.886, -8.605], [-1.563, -1.888, -8.602], [-6.291, -9.616, -7.731], [-3.152, -4.522, -7.73], [-6.3, -4.526, -7.718], [-3.145, -9.607, -7.701], [-6.283, -7.652, -7.737], [-3.142, -7.646, -7.732], [-3.147, -2.554, -7.701], [-6.291, -2.561, -7.685], [-3.145, -5.09, -5.897], [-3.145, -6.984, -5.922], [-6.292, -5.095, -5.892], [-6.289, -6.99, -5.925], [-3.145, -10.184, -5.883], [-6.291, -1.883, -5.895], [-6.29, -10.184, -5.895], [-3.146, -1.884, -5.904], [-4.718, -7.645, -4.994], [-4.718, -9.611, -4.994], [-7.864, -7.645, -4.994], [-7.864, -9.611, -4.994], [-1.573, -2.548, -4.994], [-1.573, -4.514, -4.994], [-4.718, -2.548, -4.994], [-4.718, -4.514, -4.994], [-1.573, -5.086, -3.178], [-7.864, -6.978, -3.178], [-4.718, -5.086, -3.178], [-4.718, -6.978, -3.178], [-7.864, -10.184, -3.178], [-4.718, -1.881, -3.178], [-4.718, -10.184, -3.178], [-1.573, -1.881, -3.178], [-3.145, -7.645, -2.27], [-3.145, -9.611, -2.27], [-6.291, -7.645, -2.27], [-6.291, -9.611, -2.27], [-6.291, -2.548, -2.27], [-6.291, -4.514, -2.27], [-3.145, -2.548, -2.27], [-3.145, -4.514, -2.27], [-6.291, -5.086, -0.454], [-6.291, -6.978, -0.454], [-3.145, -5.086, -0.454], [-3.145, -6.978, -0.454], [-6.291, -10.184, -0.454], [-3.145, -1.881, -0.454], [-3.145, -10.184, -0.454], [-6.291, -1.881, -0.454], [-7.864, -7.645, 0.454], [-7.864, -9.611, 0.454], [-4.718, -7.645, 0.454], [-4.718, -9.611, 0.454], [-4.718, -2.548, 0.454], [-4.718, -4.514, 0.454], [-1.573, -2.548, 0.454], [-1.573, -4.514, 0.454], [-4.718, -5.086, 2.27], [-4.718, -6.978, 2.27], [-1.573, -5.086, 2.27], [-7.864, -6.978, 2.27], [-4.718, -10.184, 2.27], [-1.573, -1.881, 2.27], [-7.864, -10.184, 2.27], [-4.718, -1.881, 2.27], [-6.291, -7.645, 3.178], [-6.291, -9.611, 3.178], [-3.145, -7.645, 3.178], [-3.145, -9.611, 3.178], [-3.145, -2.548, 3.178], [-3.145, -4.514, 3.178], [-6.291, -2.548, 3.178], [-6.291, -4.514, 3.178], [-3.145, -5.086, 4.994], [-3.145, -6.978, 4.994], [-6.291, -5.086, 4.994], [-6.291, -6.978, 4.994], [-3.145, -10.184, 4.994], [-6.291, -1.881, 4.994], [-6.291, -10.184, 4.994], [-3.145, -1.881, 4.994], [-4.722, -7.644, 5.893], [-4.721, -9.607, 5.906], [-7.86, -7.638, 5.9], [-7.863, -9.603, 5.907], [-1.572, -2.549, 5.884], [-1.569, -4.513, 5.917], [-4.719, -2.546, 5.884], [-4.721, -4.509, 5.908], [-4.719, -5.093, 7.706], [-1.579, 0.01, 7.705], [-4.716, 0.017, 7.708], [-7.85, -5.09, 7.724], [-1.57, -1.885, 7.709], [-4.723, -1.877, 7.709], [-4.729, -6.983, 7.724], [-7.857, -6.982, 7.743], [-3.151, -4.504, 8.611], [-3.15, -2.54, 8.582], [-3.152, -9.616, 8.614], [-6.288, -2.558, 8.589], [-3.156, -7.659, 8.598], [-6.292, -9.61, 8.643], [-6.269, -4.521, 8.671], [-6.286, -7.65, 8.648], [-3.148, -5.1, 10.38], [-0.013, 0.032, 10.41], [-3.148, -1.862, 10.4], [-3.192, -6.974, 10.408], [-6.316, -1.872, 10.424], [-3.15, 0.038, 10.455], [-6.252, -5.093, 10.49], [-6.268, -6.978, 10.511], [-7.892, -9.513, 11.284], [-1.584, -4.553, 11.281], [-1.596, -2.581, 11.276], [-4.708, -9.603, 11.351], [-4.731, -2.435, 11.351], [-7.928, -7.472, 11.397], [-4.632, -4.535, 11.445], [-4.68, -7.612, 11.465], [-8.13, -9.403, 13.092], [-4.673, -5.499, 13.14], [-1.998, -4.944, 13.166], [-4.49, -9.703, 13.265], [-3.997, -3.231, 13.55], [-5.719, -1.525, 13.612], [-1.726, -2.265, 13.647], [-6.487, -7.144, 13.66], [-6.421, -9.111, 13.724], [-3.23, -7.479, 14.168], [-6.358, -4.108, 14.461], [-3.419, -0.692, 14.483], [-7.867, -5.897, 15.555], [-3.955, -4.986, 15.611], [-7.146, -8.447, 15.645], [-8.755, -10.059, 15.719], [-4.807, -2.432, 15.792], [-2.408, -3.357, 15.779], [-0.89, -1.476, 15.818], [-4.738, -9.142, 15.848], [-5.496, -6.652, 15.83], [-3.141, -7.476, 16.782], [-6.356, -4.151, 16.864], [-3.217, -0.71, 16.884], [-4.009, -3.313, 18.078], [-4.004, -10.072, 18.119], [-7.171, -6.672, 18.032], [-2.359, -4.98, 18.029], [-5.531, -1.538, 18.082], [-5.539, -8.324, 18.114], [-4.749, -5.82, 18.091], [-1.63, -2.426, 18.096], [-7.924, -9.193, 18.052], [-3.188, -7.512, 19.248], [-6.344, -4.128, 19.246], [-3.202, -0.702, 19.247], [-4.01, -4.964, 20.452], [-0.86, -1.545, 20.437], [-7.172, -8.332, 20.434], [-5.532, -6.674, 20.458], [-2.376, -3.291, 20.441], [-8.661, -10.079, 20.419], [-7.922, -5.817, 20.438], [-4.764, -2.429, 20.404], [-4.765, -9.199, 20.424], [-3.201, -7.508, 21.679], [-6.343, -4.122, 21.644], [-3.193, -0.712, 21.638], [-3.993, -3.33, 22.709], [-3.99, -10.118, 22.687], [-7.197, -6.668, 22.805], [-2.385, -4.928, 22.804], [-5.524, -1.579, 22.704], [-5.566, -8.316, 22.686], [-4.766, -5.83, 22.85], [-1.634, -2.411, 22.821], [-7.925, -9.191, 22.8]]}, "structure_relaxed_in_r2scan": {"lattice_angstrom": [[-6.291, 0.0, 0.0], [-3.145, -10.195, 0.0], [1.907, 0.274, 40.519]], "species": ["V", "V", "V", "Si", "Si", "V", "Si", "V", "V", "V", "V", "V", "V", "V", "Ga", "N", "Ga", "N", "Ga", "N", "Ga", "N", "N", "N", "Al", "Al", "Al", "N", "Al", "N", "Ga", "Ga", "N", "N", "N", "N", "Ga", "Ga", "N", "N", "Al", "Al", "Al", "Al", "N", "N", "N", "N", "N", "N", "Ga", "Ga", "Ga", "Ga", "Al", "N", "Al", "N", "Al", "N", "Al", "N", "Ga", "N", "Ga", "N", "Ga", "N", "Ga", "N", "Al", "N", "Al", "N", "Al", "N", "Al", "N", "Ga", "N", "Ga", "N", "Ga", "N", "Ga", "N", "Al", "N", "Al", "N", "Al", "N", "Al", "N", "Ga", "N", "Ga", "N", "Ga", "N", "Ga", "N", "Al", "N", "Al", "N", "Al", "N", "Al", "N", "Ga", "N", "Ga", "N", "Ga", "N", "Ga", "N", "Al", "N", "Al", "N", "Al", "N", "Al", "N", "Ga", "N", "Ga", "N", "Ga", "N", "Ga", "N", "Al", "Al", "Al", "Al", "N", "N", "N", "N", "N", "Ga", "N", "Ga", "Ga", "N", "N", "Ga", "Al", "Al", "N", "N", "N", "Al", "Al", "N", "N", "N", "Ga", "N", "Ga", "Ga", "N", "Ga", "Si", "Si", "V", "V", "V", "V", "Si", "V", "N", "V", "V", "V", "Si", "V", "V", "V", "Si", "V", "V", "Si", "V", "V", "V", "V", "V", "V", "V", "V", "V", "V", "Si", "Si", "Si", "V", "V", "V", "V", "V", "V", "V", "V", "V", "Si", "Si", "Si", "V", "V", "V", "V", "V", "V", "V", "V", "V", "Si", "Si", "Si"], "cartesian_positions_angstrom": [[-1.962, -4.387, -16.473], [-5.15, -0.998, -16.472], [-5.135, -7.743, -16.117], [-6.789, -9.427, -15.679], [-6.683, -2.743, -15.598], [-2.647, -1.645, -15.506], [-3.605, -5.905, -15.443], [-7.667, -6.958, -15.389], [-5.959, -5.207, -15.17], [-2.884, -8.909, -15.206], [-4.262, -3.424, -15.205], [-4.959, -9.955, -14.084], [-1.868, -4.439, -13.997], [-4.661, -0.455, -13.931], [-6.321, -7.609, -13.366], [-3.169, -9.794, -13.313], [-2.78, -7.234, -13.301], [-6.437, -4.57, -13.204], [-6.046, -2.617, -13.183], [-3.302, -4.31, -12.983], [-3.073, -2.31, -13.1], [-6.359, -9.617, -12.949], [-6.27, -7.007, -11.451], [-3.135, -6.952, -11.439], [-6.316, -5.123, -11.394], [-6.31, -0.005, -11.397], [-3.194, -5.053, -11.287], [-6.292, -1.906, -11.359], [-3.153, 0.018, -11.192], [-3.143, -1.856, -11.231], [-4.709, -7.648, -10.517], [-7.849, -7.645, -10.496], [-1.581, -4.529, -10.426], [-7.915, -9.599, -10.416], [-4.776, -4.522, -10.414], [-4.686, -9.6, -10.418], [-4.737, -2.566, -10.41], [-1.554, -2.575, -10.419], [-4.714, -6.995, -8.675], [-7.862, -6.992, -8.666], [-7.866, -5.098, -8.619], [-4.739, -5.101, -8.614], [-4.742, 0.01, -8.605], [-1.556, 0.008, -8.606], [-4.73, -1.886, -8.605], [-1.564, -1.889, -8.61], [-6.293, -9.615, -7.725], [-3.155, -4.519, -7.72], [-6.301, -4.522, -7.703], [-3.149, -9.606, -7.694], [-6.287, -7.654, -7.743], [-3.146, -7.647, -7.737], [-3.147, -2.553, -7.715], [-6.294, -2.56, -7.697], [-3.146, -5.09, -5.902], [-3.145, -6.984, -5.916], [-6.292, -5.095, -5.894], [-6.29, -6.991, -5.919], [-3.146, -10.185, -5.889], [-6.291, -1.884, -5.893], [-6.291, -10.185, -5.902], [-3.145, -1.886, -5.903], [-4.718, -7.645, -4.994], [-4.718, -9.611, -4.994], [-7.864, -7.645, -4.994], [-7.864, -9.611, -4.994], [-1.573, -2.548, -4.994], [-1.573, -4.514, -4.994], [-4.718, -2.548, -4.994], [-4.718, -4.514, -4.994], [-1.573, -5.086, -3.178], [-7.864, -6.978, -3.178], [-4.718, -5.086, -3.178], [-4.718, -6.978, -3.178], [-7.864, -10.184, -3.178], [-4.718, -1.881, -3.178], [-4.718, -10.184, -3.178], [-1.573, -1.881, -3.178], [-3.145, -7.645, -2.27], [-3.145, -9.611, -2.27], [-6.291, -7.645, -2.27], [-6.291, -9.611, -2.27], [-6.291, -2.548, -2.27], [-6.291, -4.514, -2.27], [-3.145, -2.548, -2.27], [-3.145, -4.514, -2.27], [-6.291, -5.086, -0.454], [-6.291, -6.978, -0.454], [-3.145, -5.086, -0.454], [-3.145, -6.978, -0.454], [-6.291, -10.184, -0.454], [-3.145, -1.881, -0.454], [-3.145, -10.184, -0.454], [-6.291, -1.881, -0.454], [-7.864, -7.645, 0.454], [-7.864, -9.611, 0.454], [-4.718, -7.645, 0.454], [-4.718, -9.611, 0.454], [-4.718, -2.548, 0.454], [-4.718, -4.514, 0.454], [-1.573, -2.548, 0.454], [-1.573, -4.514, 0.454], [-4.718, -5.086, 2.27], [-4.718, -6.978, 2.27], [-1.573, -5.086, 2.27], [-7.864, -6.978, 2.27], [-4.718, -10.184, 2.27], [-1.573, -1.881, 2.27], [-7.864, -10.184, 2.27], [-4.718, -1.881, 2.27], [-6.291, -7.645, 3.178], [-6.291, -9.611, 3.178], [-3.145, -7.645, 3.178], [-3.145, -9.611, 3.178], [-3.145, -2.548, 3.178], [-3.145, -4.514, 3.178], [-6.291, -2.548, 3.178], [-6.291, -4.514, 3.178], [-3.145, -5.086, 4.994], [-3.145, -6.978, 4.994], [-6.291, -5.086, 4.994], [-6.291, -6.978, 4.994], [-3.145, -10.184, 4.994], [-6.291, -1.881, 4.994], [-6.291, -10.184, 4.994], [-3.145, -1.881, 4.994], [-4.722, -7.644, 5.904], [-4.72, -9.605, 5.895], [-7.859, -7.638, 5.912], [-7.862, -9.601, 5.897], [-1.572, -2.551, 5.892], [-1.568, -4.513, 5.91], [-4.718, -2.547, 5.893], [-4.72, -4.508, 5.9], [-4.717, -5.088, 7.714], [-1.576, 0.015, 7.709], [-4.715, 0.023, 7.712], [-7.847, -5.085, 7.736], [-1.568, -1.881, 7.698], [-4.717, -1.872, 7.7], [-4.726, -6.979, 7.718], [-7.851, -6.978, 7.738], [-3.148, -4.493, 8.604], [-3.145, -2.533, 8.597], [-3.15, -9.604, 8.598], [-6.284, -2.554, 8.591], [-3.151, -7.65, 8.615], [-6.288, -9.596, 8.626], [-6.265, -4.513, 8.664], [-6.28, -7.638, 8.673], [-3.156, -5.082, 10.397], [-0.012, 0.043, 10.413], [-3.142, -1.848, 10.394], [-3.188, -6.956, 10.4], [-6.309, -1.857, 10.389], [-3.15, 0.052, 10.454], [-6.243, -5.077, 10.522], [-6.247, -6.965, 10.513], [-7.888, -9.482, 11.248], [-1.587, -4.534, 11.271], [-1.577, -2.56, 11.299], [-4.709, -9.597, 11.329], [-4.737, -2.404, 11.352], [-7.928, -7.447, 11.415], [-4.632, -4.514, 11.453], [-4.651, -7.611, 11.508], [-8.156, -9.457, 13.045], [-4.687, -5.562, 13.203], [-2.06, -4.924, 13.156], [-4.494, -9.77, 13.259], [-4.077, -3.259, 13.523], [-5.773, -1.553, 13.633], [-1.794, -2.276, 13.65], [-6.55, -7.169, 13.66], [-6.475, -9.136, 13.717], [-3.292, -7.531, 14.176], [-6.407, -4.143, 14.422], [-3.49, -0.709, 14.461], [-7.904, -5.896, 15.577], [-4.005, -4.95, 15.657], [-7.216, -8.44, 15.635], [-8.78, -10.119, 15.756], [-4.833, -2.445, 15.817], [-2.409, -3.368, 15.789], [-0.948, -1.492, 15.811], [-4.757, -9.133, 15.85], [-5.511, -6.64, 15.813], [-3.186, -7.477, 16.802], [-6.366, -4.158, 16.888], [-3.228, -0.72, 16.882], [-4.027, -3.304, 18.082], [-4.059, -10.058, 18.131], [-7.189, -6.688, 18.048], [-2.362, -4.965, 18.035], [-5.545, -1.534, 18.085], [-5.544, -8.313, 18.112], [-4.76, -5.816, 18.108], [-1.639, -2.426, 18.127], [-7.952, -9.197, 18.066], [-3.202, -7.513, 19.272], [-6.345, -4.129, 19.262], [-3.216, -0.689, 19.257], [-4.028, -4.955, 20.465], [-0.886, -1.528, 20.463], [-7.213, -8.338, 20.443], [-5.516, -6.67, 20.496], [-2.372, -3.299, 20.47], [-8.668, -10.082, 20.432], [-7.926, -5.822, 20.436], [-4.774, -2.426, 20.412], [-4.781, -9.181, 20.441], [-3.212, -7.491, 21.73], [-6.358, -4.123, 21.664], [-3.194, -0.707, 21.661], [-3.998, -3.317, 22.764], [-4.016, -10.088, 22.732], [-7.224, -6.646, 22.865], [-2.393, -4.913, 22.792], [-5.514, -1.577, 22.739], [-5.562, -8.292, 22.72], [-4.777, -5.818, 22.879], [-1.623, -2.396, 22.83], [-7.929, -9.188, 22.798]]}}], "notes_on_the_results": {"notes": ["the search could add or remove atoms at the chemical potentials given, as if from a reservoir, and the interface energy includes what that gained; had the two crystals been their only source, with pure elements left over or the alloy's proportions shifted, the same cells would give 2.15 J/m², or less if those elements reacted in turn"]}, "run_times": ["structure search with the learned potential PET-MAD (223 atoms): 1,388 s on 16 vCPUs (AMD EPYC).", "r²SCAN relaxation in our DFT code (223 atoms): 492 s on 16 vCPUs (AMD EPYC).", "r²SCAN single point in our DFT code (223 atoms): 5,386 s on 16 vCPUs (Intel Xeon)."]}